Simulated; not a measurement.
{"formula": "YRh2Sn", "space_group": "Fm-3m", "property": "magnetic ordering temperature, exchange couplings and magnons", "method": {"name": "r²SCAN linear response, with a classical Monte Carlo", "program": "The DFT code and UppASD 6.0.2"}, "notes": ["The spins are turned slightly, with all the electrons free to relax, and the energy is mapped on E = −Σ J e·e over pairs of unit vectors, so a positive J favours parallel spins.", "The Curie–Weiss temperature is much rougher than an ordering temperature, and can have the wrong sign where couplings compete.", "A coupling's neighbours are the number of such pairs that an atom of its first site has, on average.", "The values leave out spin–orbit coupling.", "The remaining notes are on the crystal's structure and ground state.", "The magnetic orders were compared without spin–orbit coupling, which is strong on Rh, and can change which is lowest."], "caution": "Some of these results are doubtful; see the notes after them.", "values": {"curie_temperature_K": 190, "mean_field_temperature_K": 246, "curie_weiss_temperature_K": 246, "model_keeps_the_order": true, "magnon_bandwidth_meV": 638, "mean_spins_with_what_they_induce_μB": {"Rh": 0.38}, "chief_couplings": [{"pair": "Rh–Rh", "distance_Å": 3.31, "neighbours": 6, "J_meV": 10.0}, {"pair": "Rh–Rh", "distance_Å": 4.68, "neighbours": 12, "J_meV": -1.2}, {"pair": "Rh–Rh", "distance_Å": 6.61, "neighbours": 6, "J_meV": 3.5}, {"pair": "Rh–Rh", "distance_Å": 7.39, "neighbours": 24, "J_meV": -0.3}, {"pair": "Rh–Rh", "distance_Å": 13.23, "neighbours": 6, "J_meV": -0.7}]}, "structure": {"cell": {"a": 6.613}, "sites": [["Y", "4a", 0, 0, 0], ["Rh", "8c", 0.25, 0.25, 0.25], ["Sn", "4b", 0.5, 0.5, 0.5]], "relaxed_in": "r²SCAN", "starting_structure": "a calculated one from the Materials Project"}, "ground_state": {"method": "r²SCAN", "program": "dft", "energy_above_hull_meV_per_atom": 4, "magnetic_order": "ferromagnetic"}, "notes_on_the_results": {"notes": ["In this calculation it is a metal.", "All of one atom's couplings add up to: Rh +63.6 meV. The model fades them out between 12 and 24 Å, and each sum is of the faded ones, though the chief couplings are given whole.", "In the model this order is stable against every small turn, so no spiral, canting or other order lies lower.", "Moments this small change their size as they turn, which the model leaves out, so the temperatures may be wrong by a factor of two or more. Couplings that oppose this order cancel 35% of those that favour it. The Monte Carlo's figure is sensitive to errors in that share.", "The magnons are from linear spin-wave theory without anisotropy, and the stiffness D of ħω = Dq² is 894 meV Å². That is an exchange stiffness A of 3.7 pJ/m. But the long waves depend too much on distant couplings for that to be given as a value. The higher magnons would be broadened by the electrons' spin flips. The model holds these small moments at a fixed size, so its magnons may be far off.", "The response is on a k-mesh of 1,331 points, with a smearing of 0.1 eV.", "A metal's distant couplings converge slowly. In our test on 142 metals of up to 16 atoms, by the force theorem, a k-mesh 1.5 times as fine, with the couplings faded out by 36 Å, changed the mean-field temperature by a median 1%. It changed those stiffnesses and magnon speeds that we would give as values by a median 3%, and one in ten by over 14%, and it reversed the order's stability against small turns in 9 of the metals.", "The remaining notes are on the crystal's structure and ground state.", "DFT often gives a metal weak moments that the real one lacks, so this one's may not be real."]}, "run_times": {"this_property": ["r²SCAN single point (4 atoms, 6×6×6 k-mesh, spin-polarised, light settings): 6 s on 4 vCPUs (AMD EPYC).", "r²SCAN single point with exchange couplings (4 atoms, 11×11×11 k-mesh, spin-polarised): 2.9 min on 4 vCPUs (Intel Xeon).", "UppASD, classical Heisenberg Monte Carlo temperature scan with the model's ground state and spin waves (2 spins and 1,574 couplings per cell, supercells of some thousands of spins): 5.5 min on 4 vCPUs (AMD EPYC).", "Together these used 34 vCPU-minutes."]}}